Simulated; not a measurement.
{"formula": "PbICl", "space_group": "Pnma", "property": "Raman spectrum", "method": {"name": "harmonic modes at Γ, from force constants by displacements in r²SCAN+rVV10, and Born charges and Raman tensors by perturbation theory in r²SCAN, with Placzek's formula for a powder's areas at 532 nm and 300 K, off resonance", "program": "The DFT code, with our own scripts for the modes, their symmetries and their areas", "known_error": "In our tests on 40 insulators, half of 110 measured Raman lines were met within 1.4%, and nine in ten within 7%; the line of largest area was the one that is measured strongest in 8 of 10 crystals (whose spectra we took from memory), and no efficiency was set against a measured one."}, "notes": ["Strongest means of largest area. Widths aren't calculated, and a narrow line may stand taller.", "The vibrations are calculated without spin–orbit coupling, which can shift them with such heavy atoms.", "The remaining notes are on the crystal's structure and ground state.", "Without spin–orbit coupling, the gap in r²SCAN+rVV10 of a halide of Tl or Pb is typically about 10% too narrow.", "With spin–orbit coupling a gap in r²SCAN+rVV10 is usually too narrow, so it needn't be nearer the real one than the gap without."], "caution": "Some of these results are doubtful; see the notes after them.", "structure": {"cell": {"a": 8.177, "b": 4.59, "c": 9.634}, "sites": [["Pb", "4c", 0.2069, 0.25, 0.1237], ["I", "4c", 0.4689, 0.25, 0.8304], ["Cl", "4c", 0.3598, 0.25, 0.4405]], "relaxed_in": "r²SCAN+rVV10", "starting_structure": "a calculated one from the Materials Project"}, "values": {"lines_allowed_by_symmetry": 18, "strongest_line_cm-1": 63, "strongest_line_percent_of_area": 44, "strongest_line_efficiency_1e-9_per_cm_per_sr": 1600, "total_efficiency_1e-9_per_cm_per_sr": 3600, "lines": [{"frequency_cm-1": 14, "symmetry": "Ag", "area_percent_of_strongest": null, "kinetic_energy_and_motion": "Pb 98%"}, {"frequency_cm-1": 17, "symmetry": "B1g", "area_percent_of_strongest": null, "kinetic_energy_and_motion": "Pb 100%"}, {"frequency_cm-1": 31, "symmetry": "B3g", "area_percent_of_strongest": null, "kinetic_energy_and_motion": "Pb 99%"}, {"frequency_cm-1": 56, "symmetry": "Ag", "area_percent_of_strongest": 25, "kinetic_energy_and_motion": "Pb 87%"}, {"frequency_cm-1": 62, "symmetry": "B2g", "area_percent_of_strongest": 6, "kinetic_energy_and_motion": "Pb 64%, I 33%"}, {"frequency_cm-1": 63, "symmetry": "Ag", "area_percent_of_strongest": 100, "kinetic_energy_and_motion": "I 87%"}, {"frequency_cm-1": 69, "symmetry": "B2g", "area_percent_of_strongest": 24, "kinetic_energy_and_motion": "I 78%, Pb 20%"}, {"frequency_cm-1": 73, "symmetry": "B1g", "area_percent_of_strongest": 8, "kinetic_energy_and_motion": "I 100%"}, {"frequency_cm-1": 81, "symmetry": "B3g", "area_percent_of_strongest": 4, "kinetic_energy_and_motion": "I 99%"}, {"frequency_cm-1": 84, "symmetry": "Ag", "area_percent_of_strongest": 23, "kinetic_energy_and_motion": "I 97%"}, {"frequency_cm-1": 85, "symmetry": "B2g", "area_percent_of_strongest": 1, "kinetic_energy_and_motion": "Pb 98%"}, {"frequency_cm-1": 98, "symmetry": "B2g", "area_percent_of_strongest": "<1", "kinetic_energy_and_motion": "I 82%, Pb 18%"}, {"frequency_cm-1": 149, "symmetry": "Ag", "area_percent_of_strongest": 19, "kinetic_energy_and_motion": "Cl 99%"}, {"frequency_cm-1": 160, "symmetry": "B2g", "area_percent_of_strongest": 2, "kinetic_energy_and_motion": "Cl 94%"}, {"frequency_cm-1": 175, "symmetry": "B1g", "area_percent_of_strongest": 3, "kinetic_energy_and_motion": "Cl 99%"}, {"frequency_cm-1": 177, "symmetry": "B3g", "area_percent_of_strongest": "<1", "kinetic_energy_and_motion": "Cl 99%"}, {"frequency_cm-1": 179, "symmetry": "Ag", "area_percent_of_strongest": 8, "kinetic_energy_and_motion": "Cl 97%"}, {"frequency_cm-1": 183, "symmetry": "B2g", "area_percent_of_strongest": 6, "kinetic_energy_and_motion": "Cl 99%"}], "optical_modes_by_where_symmetry_allows_them": {"Raman": "6Ag + 3B1g + 6B2g + 3B3g", "infrared": "5B1u + 2B2u + 5B3u", "neither Raman nor infrared": "3Au"}, "mean_electronic_permittivity": 6.62}, "ground_state": {"method": "r²SCAN+rVV10", "program": "dft", "energy_above_hull_meV_per_atom": 0, "magnetic_order": "none"}, "notes_on_the_results": {"notes": ["Its lines under 50 cm⁻¹ aren't counted among the strongest, in the shares or in the efficiencies. They lie close to the laser's own line, and their areas go nearly as the inverse square of an unsure frequency. As calculated, and in percent of the strongest line above 50 cm⁻¹, those areas are 397 at 14, 3 at 17 and 64 at 31 cm⁻¹.", "The lowest frequency is too near zero to tell whether the crystal would distort, since for such a vibration a real one under 20 cm⁻¹ can't be told from an imaginary one.", "A separate calculation of its harmonic spectrum, by frozen waves, found no imaginary mode at its own wavevectors.", "The remaining notes are on the crystal's structure and ground state.", "Learned potentials relaxed some other structures of this formula and put them higher, and DFT didn't calculate them, so one may still be lower."]}, "run_times": {"this_property": ["r²SCAN+rVV10 finite-difference Γ-point phonons with their ground state (12 atoms, 45 k-points): 70 s on 16 vCPUs (Intel Xeon).", "r²SCAN DFPT permittivity and Born charges with their ground state (12 atoms, 45 k-points, further k-points of its own for the field's response): 21 s on 16 vCPUs (AMD EPYC).", "r²SCAN DFPT Raman tensors and χ⁽²⁾ with their ground state (12 atoms, 16 k-points, 160-point k-mesh for the density and further k-points of its own for the field's response): 2.8 min on 16 vCPUs (Intel Xeon).", "Together these used 69 vCPU-minutes."]}}